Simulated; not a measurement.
{"step": "Me-amd* → CH3CNCH3* + CH3N*", "abbreviations": {"Me-amd": "N,N'-dimethylacetamidinate, C4H9N2"}, "face": "θ-CuAl₂(101)", "about": "Part of a network of reactions for the thermal atomic layer deposition of CuAl2 on itself. The slab was cut from the crystal at rev-vdW-DF2's lattice (a = 6.044, c = 4.870 Å), and is 6.3 Å thick, with its lowest 42% of atoms held and Al and Cu outermost. In rev-vdW-DF2 its surface energy is 20% above that of the lowest face that was tried, (001), at chemical potentials midway between those of the film's equilibria with its two neighbouring solids. In rev-vdW-DF2's tests of this slab with Cl, CO and an adatom, a finer k-mesh than the energies' moved an energy of adsorption by up to 0.03 eV (2.5%), a wider cell (where the site was the same) by 0.01 eV (1.1%), and more held layers by 0.11 eV (10.4%), where the percentages are of those energies' mean size. By rev-vdW-DF2's static energies this ending would take up more Al even at the film's Al-poor limit, so a lone fragment here binds to a face that would probably be partly covered. The film is taken to be this form of the crystal, though it may grow in another, or be amorphous.", "method": "Plane-wave PAW DFT in our DFT code. rev-vdW-DF2 made the structures and vibrations, from starts that learned potentials proposed, and r²SCAN+rVV10, optB88-vdW and RPBE are single points on those structures. optB88-vdW is close kin to rev-vdW-DF2, so their agreement shows little, and RPBE has no dispersion, so it binds large fragments too weakly. A star marks what is adsorbed. Each fragment is alone in its cell on a clean face, where a film that grows is crowded and rough. Energies are electronic, with no zero-point energy unless they say so. The slab is Al48Cu24, with its lowest 30 atoms held, in a cell of 1.41 nm² by 22.5 Å, with a dipole correction. Its k-mesh is 2×2 shifted for structures and 3×3 shifted for energies, which are extrapolated from a Gaussian smearing of 0.2 eV. Each energy had a search for lower electronic states. rev-vdW-DF2's also tested for a magnet, and the other methods have spin only where it found one. Wavenumbers are with the slab held still, so by the reduced mass the stretch of a bond to one of its atoms is too low, by up to about half where that atom is much the lighter. Reactants and products are each at their lowest found, and apart, from runs that aren't among those timed here. Atoms count as bonded within 1.22 times the sum of their covalent radii plus 0.1 Å, and hollows of different stacking aren't told apart.", "search": "The learned potential PET-MAD began 18 scans and 40 guesses with the bonds half made, and refined the lowest, which it also tried at 24 other places. Another learned potential climbed from 32 copies of the lowest tops. DFT tried 4 of the lowest paths, and a lower one may exist. Moves between sites and conformers are taken to be faster than the step. One calculator jumped between all these structures, which is the likely cause of any warning on its trajectory's energy.", "known_errors": ["Against 15 barriers of small molecules on Ru, Rh, Ir and NiAl, derived from measurements (three are those of functionals that match molecular beams, one of them RPBE), the mean absolute error was 0.41 eV (46% of the mean size) in rev-vdW-DF2, 0.50 (55%) in r²SCAN+rVV10, 0.35 (39%) in optB88-vdW and 0.16 (18%) in RPBE. On average rev-vdW-DF2 put the 7 from the gas 0.56 eV (77%) too low, the 5 splittings on the surface 0.29 eV (31%) too low and the 3 recombinations 0.28 eV (22%) too high. In rev-vdW-DF2, 29 differences between them of over 0.2 eV (0.87 on average) were 58% off, and 86% had the right sign. So rev-vdW-DF2 missed our pass mark (0.2 eV and 25%, with differences under 50% off and 85% right in sign). RPBE met it. Trends between faces are barely tested. No measured case had a halogen, a precursor or a large ligand, or was on Mo or a silicide.", "A random 162 steps were searched again on PET-MAD alone, about three times as hard and from another seed. In rev-vdW-DF2 its top was over 0.1 eV lower (about 14% of a typical barrier) in 24, and that much higher in 11. Only 10 of the lower ones were converged saddles that lead to the products, and those were at most 0.5 eV lower.", "As a test of the program alone, VASP made r²SCAN+rVV10 single points on the same structures for 1099 steps of smaller fragments without spin. Its barriers differed from our DFT code's by a mean 0.004 eV (0.6% of their mean size), and by at most 0.03."], "outcome": "The top is a saddle that was converged on DFT's forces, with a negative curvature along its mode. DFT relaxations from its two sides gave the structures before and after it. Those could stop at 0.05 eV/Å, so either may be a shelf and no true minimum.", "top_above_the_reactants_eV": {"rev-vdW-DF2": 1.09, "r²SCAN+rVV10": 1.15, "optB88-vdW": 1.05, "RPBE": 1.37, "range": "0.32 eV, 27% of their mean size (0.10 eV without RPBE)"}, "reaction_energy_eV": {"rev-vdW-DF2": -0.11, "r²SCAN+rVV10": -0.19, "optB88-vdW": -0.18, "RPBE": -0.02, "range": "0.17 eV, 136% of their mean size (0.08 eV without RPBE)", "signs": "too near zero to tell"}, "rates": {"about": "By transition-state theory, at kT/h over the highest in free energy of the top and the two sides, with no tunnelling, diffusion or count of equivalent paths. Where two fragments meet, a constant is per site, and is to be multiplied by both coverages. The adsorbate's atoms vibrate harmonically on a rigid slab, with imaginary modes and those under 50 cm⁻¹ raised to that, which understates the entropy of what is loosely bound.", "°C": [200, 300, 400], "forward": {"rev-vdW-DF2_zero_point_change_to_the_top_eV": -0.13, "rev-vdW-DF2_prefactor_over_the_top_at_300_°C_per_s": "2.5e+12", "log10_rate_constant_per_s": {"rev-vdW-DF2": [2.1, 4.0, 5.3], "r²SCAN+rVV10": [1.5, 3.5, 4.8], "optB88-vdW": [2.5, 4.3, 5.6], "RPBE": [-0.9, 1.5, 3.2], "range": [3.4, 2.8, 2.4], "range_without_RPBE": [1.0, 0.8, 0.8]}}, "backward": {"rev-vdW-DF2_zero_point_change_to_the_top_eV": -0.03, "rev-vdW-DF2_prefactor_over_the_top_at_300_°C_per_s": "2.0e+12", "log10_rate_constant_per_s": {"rev-vdW-DF2": [-0.1, 2.0, 3.6], "r²SCAN+rVV10": [-1.6, 0.8, 2.5], "optB88-vdW": [-0.5, 1.8, 3.3], "RPBE": [-2.2, 0.3, 2.1], "range": [2.1, 1.7, 1.5], "range_without_RPBE": [1.5, 1.2, 1.1]}}}, "in_rev-vdW-DF2": {"apart": {"Me-amd*": "N to 1 Al (×2)", "CH3CNCH3*": "C to 1 Al and 1 Cu; N to 1 Al", "CH3N*": "N to 2 Al and 1 Cu"}, "along_the_path": {"before": {"eV_against_the_top_on_the_structures_mesh": -0.48, "parting_C6–N11_Å": 1.53, "bonded": "N to 2 Al (×2); C to 1 Al and 1 Cu"}, "top": {"eV_against_the_top_on_the_structures_mesh": 0.0, "parting_C6–N11_Å": 2.16, "bonded": "N to 2 Al (×2); C to 1 Al and 1 Cu"}, "after": {"eV_against_the_top_on_the_structures_mesh": -1.03, "parting_C6–N11_Å": 3.57, "bonded": "N to 1 Al; C to 1 Al and 1 Cu; N to 3 Al"}}, "at_the_top": {"bonds_to_the_slab_Å": {"N5–Al(s)": [1.96, 2.13], "C6–Cu(s)": [1.97], "C6–Al(s)": [2.42], "N11–Al(s)": [1.91, 1.92]}, "own_bonds_Å": {"C1–N5": 1.48, "N5–C6": 1.4, "C6–C7": 1.49, "N11–C12": 1.47}, "bader_charge_e": -2.23, "bader_charges_e": {"C1": 0.3, "N5": -1.5, "C6": 0.16, "C7": 0.03, "N11": -1.61, "C12": 0.3}, "work_function_eV": {"clean": 4.6, "with_it": 3.9}, "d_band_centre_of_the_bonded_atoms_when_clean_eV": -3.3, "largest_move_of_a_slab_atom_Å": 0.73, "wavenumbers_cm-1": "232i 99 109 121 150 158 190 213 223 251 272 290 320 371 439 544 635 830 945 1002 1013 1057 1085 1090 1105 1145 1212 1338 1377 1392 1406 1419 1421 1431 1436 1441 2841 2907 2913 2931 2950 2961 2999 3016 3021", "structure_Å": "C1 0.00 0.00 2.60; H2 -0.82 -0.11 3.33; H3 0.95 -0.28 3.09; H4 0.07 1.06 2.31; N5 -0.25 -0.80 1.39; C6 -0.31 -2.20 1.42; C7 -0.47 -2.88 2.73; H8 -1.51 -2.71 3.07; H9 0.20 -2.51 3.52; H10 -0.34 -3.97 2.63; N11 1.73 -2.72 0.91; C12 2.64 -2.74 2.06; H13 2.31 -3.45 2.83; H14 2.75 -1.74 2.52; H15 3.66 -3.05 1.75; Al(s) 1.29 -1.13 -0.05; Al(s) -1.55 -0.39 -0.02; Cu(s) -0.79 -2.97 -0.33; Al(s) 1.41 -4.33 -0.07"}}, "run_times": ["a search for a fragment's poses with the learned potential PET-MAD (87 atoms): 631 s on 16 vCPUs (Intel Xeon).", "a search for a step's saddles with the learned potential PET-MAD (87 atoms): 1,910 s on 16 vCPUs (Intel Xeon).", "rev-vdW-DF2 search for a saddle and its ends in our DFT code, with the learned potential PET-MAD choosing the steps, 2 runs (87 atoms): 616 to 892 s each on 16 vCPUs (Intel Xeon).", "rev-vdW-DF2 relaxation of a slab in our DFT code (72 atoms): 53 s on 16 vCPUs (Intel Xeon).", "rev-vdW-DF2 single point on a slab in our DFT code, with a search for lower electronic states, 3 runs (72 to 87 atoms): 18 to 276 s each on 16 vCPUs (AMD EPYC, Intel Xeon).", "r²SCAN+rVV10 single point on a slab in our DFT code, with a search for lower electronic states, 2 runs (72 to 87 atoms): 152 to 265 s each on 16 vCPUs (Intel Xeon).", "optB88-vdW single point on a slab in our DFT code, with a search for lower electronic states, 2 runs (72 to 87 atoms): 28 to 56 s each on 16 vCPUs (AMD EPYC).", "RPBE single point on a slab in our DFT code, with a search for lower electronic states, 2 runs (72 to 87 atoms): 21 to 72 s each on 16 vCPUs (AMD EPYC, Intel Xeon).", "searches for saddles and their ends with a learned potential, and not DFT (87 atoms): 7 s on one shared H100.", "rev-vdW-DF2 force constants of an adsorbate by finite differences in our DFT code, 3 runs (87 atoms): 326 to 454 s each on 16 vCPUs (AMD EPYC)."]}